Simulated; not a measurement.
{"formula": "ScZr2Ag", "space_group": "P4mm", "property": "relaxed structure and formation energy", "method": {"name": "r²SCAN", "program": "dft", "known_error": "On alloys and other crystals with few anions or none in our tests, it missed measured formation enthalpies by 0.05 eV per atom and volumes by 1.5% on average. Its competing phases and elements may have used any of our builds. Put on one zero, their energies agreed within 0.13 meV per atom in nine of ten, but about one magnetic run in fifty ended in another state."}, "notes": ["A learned potential took the relaxation's first steps, and DFT finished it. No distortion of lower symmetry was looked for, except any that an order of spins or orbitals brings, so the crystal may be unstable against one.", "The hull is built from a list of measured and predicted phases of these elements, in the same method. Most of those were relaxed by a learned potential and then loosely by DFT, which in a few left the potential's cell as it was.", "In our tests the cohesive energies of 22 transition metals missed by 0.4 eV per atom on average, and a compound carries its elements' errors in proportion.", "The states at the Fermi level are averaged over about 0.1 eV.", "A label such as Zr1 counts that element's sites, in the structure's order.", "The formation energy is relative to hcp Sc (ferromagnetic in r²SCAN, unlike the real metal; the moments lower that metal by about 40 meV per Sc atom), ω-Zr (lower in r²SCAN than its usual form) and fcc Ag.", "Our list of phases has no other structure of this formula, so none was compared."], "caution": "Some of these results are doubtful; see the notes after them.", "structure": {"cell": {"a": 3.234, "c": 8.353}, "sites": [["Sc", "1a", 0, 0, 0], ["Zr", "1a", 0, 0, 0.4641], ["Zr", "1b", 0.5, 0.5, 0.7231], ["Ag", "1b", 0.5, 0.5, 0.2238]], "relaxed_in": "r²SCAN", "before_relaxation": {"source": "a calculated one from the Alexandria database", "space_group": "P4mm", "cell": {"a": 3.228, "c": 8.37}, "sites": [["Sc", "1a", 0, 0, 0], ["Zr", "1a", 0, 0, 0.4725], ["Zr", "1b", 0.5, 0.5, 0.7335], ["Ag", "1b", 0.5, 0.5, 0.2288]]}}, "values": {"formation_energy_eV_per_atom": -0.083, "energy_above_hull_meV_per_atom": 50, "cohesive_energy_eV_per_atom": 4.65, "band_gap_eV": 0.0, "states_at_fermi_level_per_eV_per_atom": 0.75, "unenhanced_sommerfeld_coefficient_mJ_per_K2_per_mol_of_atoms": 1.76, "density_g_per_cm3": 6.37, "volume_Å3_per_atom": 21.85, "magnetic_order": "antiferromagnetic", "kind_of_order_is_decided_in_this_method": false, "net_moment_μB_per_formula_unit": 0.0, "dimensions_of_bonding": 3, "is_polar": true, "nearest_neighbours_Å": {"Sc–Ag": 2.95, "Zr–Ag": 3.04, "Zr–Zr": 3.15}, "neighbours": {"Sc": "4 Ag at 2.95 Å, 4 Sc at 3.23 Å and 4 Zr at 3.25 Å [cuboctahedron]", "Zr1": "4 Ag at 3.04 Å and 8 Zr (4 at 3.15 and 4 at 3.23 Å) [cuboctahedron]", "Zr2": "8 Zr (4 at 3.15 and 4 at 3.23 Å) and 4 Sc at 3.25 Å [cuboctahedron]", "Ag": "4 Sc at 2.95 Å, 4 Zr at 3.04 Å and 4 Ag at 3.23 Å [cuboctahedron]"}, "lowest_mixture_of_other_formulas": [{"formula": "ScAg", "space_group": "Pm-3m", "share_of_atoms": 0.5, "formation_energy_eV_per_atom": -0.266, "structure_is_from": "the Materials Project"}, {"formula": "Zr", "share_of_atoms": 0.5}], "energy_above_that_mixture_meV_per_atom": 50}, "notes_on_the_results": {"notes": ["The magnetic order is undecided, since the lowest states are too close to rank with confidence. DFT often gives a metal weak moments that the real one lacks, so this one's may not be real."]}, "run_times": {"relaxation_and_ground_state": ["The learned potential PET-MAD, first guess at the structure, which DFT may not use (4 atoms): 11 s on 4 vCPUs (AMD EPYC).", "r²SCAN single point, 10 runs: from 7 s (4 atoms, 384 k-points, light settings) to 69 s (8 atoms, 192 k-points, spin-polarised, light settings) on 4 vCPUs, summing to 4.3 min.", "r²SCAN single point, 2 runs (spin-polarised): 30 s (8 atoms, 1,350 k-points) and 81 s (16 atoms, 108 k-points, light settings) on 16 vCPUs (AMD EPYC).", "r²SCAN relaxation (4 atoms, 432 k-points, spin-polarised, 5 steps): 24 s on 4 vCPUs (AMD EPYC).", "r²SCAN relaxation, 2 runs (4 atoms, spin-polarised, 5 steps): 34 s (2,700 k-points) and 35 s (2,420 k-points) on 16 vCPUs (AMD EPYC).", "r²SCAN single point with band energies (8 atoms, 1,350 k-points, bands at 141 k-points, spin-polarised): 35 s on 16 vCPUs (AMD EPYC).", "Together these used 77 vCPU-minutes."]}}